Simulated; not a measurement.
{"formula": "Ba2LuBiO6", "space_group": "Fm-3m", "property": "refractive index and optical absorption", "method": {"name": "r²SCAN by independent particles, moved to HSE06's gap, without excitons, local fields, phonons or spin–orbit coupling", "program": "dft", "known_error": "In our tests on 54 crystals with direct gaps over 1.2 eV, it missed the refractive index measured below the gap by 3% on average, while Abbe numbers were about a quarter too high, and absorption near the edge was often only half the measured."}, "notes": ["If p, d or f levels of Bi form a band edge, spin–orbit coupling mixes them, which can brighten a weak or forbidden transition, though not one that parity forbids.", "r²SCAN puts lutetium's filled 4f level too high, so it may form the valence top here or mix into it, where a real crystal's doesn't.", "The onsets share the error of HSE06's gap. In our tests on 150 semiconductors to which it gave 1 to 4 eV, HSE06 missed the measured gap by 0.3 eV on average, and was up to about 1 eV too narrow in ionic ones.", "The remaining notes are on the crystal's structure and ground state.", "The gap in r²SCAN is typically 20 to 30% too narrow, by our tests.", "With spin–orbit coupling a gap in r²SCAN is usually too narrow, so it needn't be nearer the real one than the gap without."], "values": {"refractive_index_at_long_wavelengths": 2.06, "electronic_permittivity": 4.24, "refractive_index_at_589_nm": 2.12, "abbe_number": 21, "onset_of_direct_absorption_at_1_per_μm_eV": 3.6, "onset_above_band_gap_eV": 0.17, "onset_of_direct_absorption_at_10_per_μm_eV": 4.2, "direct_absorption_at_589_nm_per_μm": 0, "efficiency_of_an_ideal_solar_cell_0.5_μm_thick_by_direct_absorption_percent": 0.9}, "structure": {"cell": {"a": 8.532}, "sites": [["Ba", "8c", 0.25, 0.25, 0.25], ["Lu", "4a", 0, 0, 0], ["Bi", "4b", 0.5, 0.5, 0.5], ["O", "24e", 0.2547, 0, 0]], "relaxed_in": "r²SCAN", "starting_structure": "a calculated one from the Alexandria database"}, "ground_state": {"method": "r²SCAN", "program": "dft", "energy_above_hull_meV_per_atom": 0, "magnetic_order": "none"}, "notes_on_the_results": {"notes": ["Every transition is moved up by 1.02 eV, which makes the least direct gap 3.45 eV, as in HSE06. That is also its band gap, to within 0.02 eV.", "The transition across r²SCAN's least direct gap, at Γ, is forbidden or nearly so: its Kane energy 2|p|²/m is under 0.01 eV. The first transition at that point whose mean Kane energy is 1 eV or more lies 0.15 eV higher.", "Up to 10 eV, the mean ε₂, smoothed by 0.1 eV, has peaks of 4.4 at 4.5 eV and 6.9 at 7.9 eV."]}, "run_times": {"this_property": ["HSE06 single point with band energies (10 atoms, 4×4×4 k-mesh, bands at 2 k-points): 6 s on 16 vCPUs (AMD EPYC).", "r²SCAN single point with independent-particle optics (10 atoms, 5×5×5 k-mesh, 96 bands, k·p interpolation between the k-points): 27 s on 4 vCPUs (Intel Xeon).", "r²SCAN single point with independent-particle optics (10 atoms, 5×5×5 k-mesh, 1 k-point for the optics, 31 empty bands): 9 s on 4 vCPUs (Intel Xeon).", "Together these used 4.0 vCPU-minutes."]}}